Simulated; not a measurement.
{"formula": "CaLa2Al", "space_group": "P4/mmm", "property": "a calculation that gave no result", "of": {"calculation": "magnetocrystalline anisotropy", "settings": {"functional": "r2SCAN", "self-consistent": false}}, "method": {"name": "magnetocrystalline anisotropy, for the crystal as relaxed in r²SCAN", "program": "dft"}, "caution": "The crystal's structure or ground state is in some doubt; see the notes after the results.", "structure": {"cell": {"a": 3.707, "c": 10.219}, "sites": [["Ca", "1a", 0, 0, 0], ["La", "2h", 0.5, 0.5, 0.3112], ["Al", "1b", 0, 0, 0.5]], "relaxed_in": "r²SCAN", "starting_structure": "a calculated one from the Alexandria database"}, "ground_state": {"method": "r²SCAN", "program": "dft", "energy_above_hull_meV_per_atom": 93, "magnetic_order": "antiferromagnetic", "kind_of_order_is_decided_in_this_method": false}, "notes_on_the_results": {"notes": ["The anisotropy is not settled, since the spins' response to spin–orbit coupling could not be solved.", "The remaining notes are on the crystal's structure and ground state.", "The magnetic order is undecided, since the lowest states are too close to rank with confidence. DFT often gives a metal weak moments that the real one lacks, so this one's may not be real.", "In its magnetic order, a distortion strains the crystal by up to 0.3%, which is averaged out in the structure that is given."]}, "run_times": {"this_calculation": ["r²SCAN single point with force-theorem magnetic anisotropy, stopped by an error, 2 runs (8 atoms, 162 k-points, spin-polarised): 42 to 61 s each on 16 vCPUs (AMD EPYC)."]}}